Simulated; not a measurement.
{"material": "Mo(110) on Al₂O₃(100) (β-gallia structure)", "family": "metal films on oxides and halides", "design": {"metal": "Mo(110)", "substrate": "theta-Al2O3(100)"}, "interface": "Mo(110) on Al₂O₃(100) (β-gallia structure)", "metal_structure": "bcc", "model": "A clean film on a clean face, at 0 K. It is strained to a common cell with at least six of its atoms to a layer, and never to a smaller one or a multiple of that, even where the two lattices match, so it usually meets the face at many different sites. The work of adhesion is the work to part them, or twice the metal's surface energy if that is less. The contact angle follows from it by the Young–Dupré equation.", "method": "r²SCAN+rVV10 with PAW at 450 eV, in the DFT code. The learned potential PET-MAD searched for the face's reconstruction and the film's placing, and DFT relaxed the lowest that it found, with the ceramic's lower half held and the film's outer layers rigid. There is no dipole correction. Each material's crystal and surface energy, and an insulator's band edges, were calculated once beforehand, and aren't among this design's timed runs.", "check_against_measurements": {"summary": "The work of adhesion was compared with published wetting, mostly read at second hand (Harding 1970, Ogino 1973, Li 1992, Gladkikh 2015, and others). Nearly all is of liquid drops, whose works were divided by 0.78, the median ratio of the liquids' measured tensions to the calculated surface energies. On 46 pairs, changes were 0.73 J/m² off, against 0.84 for predicting none, but changes of substrate alone were no better than predicting none, and Fe, Co and Ni on silica came out about 1 J/m² too low. So the least change is supported only for a change of metal. A single contact angle, fitted to all pairs, does better, at 0.60. Pairs that reacted in the laboratory were left out, though some are allowed here, such as Ti on MgO. The angle was not scored, and the height and the barrier are unchecked. Three pairs that were found later, on Y₂O₃ and BaTiO₃, were missed by 0.4 to 0.6 J/m², and leave those figures nearly as they are. Only 16 of the listed crystals were compared, so the rest are unchecked, as are films of Sb, Bi and compounds.", "properties": {"work of adhesion": {"bar": "missed, with an error in a change of 0.73 J/m² where at most 0.45 was allowed, and 73% of signs right where 80% were needed", "least_change_taken_as_resolved": "0.8 J/m²"}}, "failed": {"a work of adhesion's change between two substrates": "an error in a change of 0.68 J/m², against a bar of 0.45 and 0.60 for predicting no change"}}, "work_of_adhesion_J_per_m2": 0.92, "work_to_part_J_per_m2": 0.92, "work_to_part_before_sides_relax_J_per_m2": 1.14, "work_to_part_by_PET_MAD_J_per_m2": 0.56, "given_back_as_sides_relax_J_per_m2": {"film": 0.05, "ceramic": 0.18}, "contact_angle_degrees": 137, "metal_surface_energy_J_per_m2": 3.37, "ceramic_surface_energy_mean_of_both_faces_J_per_m2": 1.01, "first_layer_above_highest_ceramic_atom_angstrom": 2.4, "first_layer_to_nearest_ceramic_atom": {"Mo–O": {"least_angstrom": 2.43, "mean_angstrom": 2.69, "film_atoms": 9, "film_atoms_near_the_least": 6, "near_means_within_angstrom": 0.35}, "Mo–Al": {"least_angstrom": 2.84, "mean_angstrom": 3.13, "film_atoms": 9, "film_atoms_near_the_least": 6, "near_means_within_angstrom": 0.35}}, "in_the_top_angstrom_of_a_cell_of_the_bare_face": "2 O and 2 Al", "area_angstrom2": 65.2, "film_principal_strains": [0.0536, -0.016], "angle_as_laid_between_film_shortest_in_plane_bond_and_face_shortest_repeat_degrees": 44.0, "k_mesh": [3, 3, 1], "electron_barrier_with_HSE06_edges_eV": 2.18, "ceramic_HSE06_gap_on_its_mesh_eV": 6.62, "barrier_range_over_the_middle_atoms_eV": 0.27, "barrier_definition": "The bulk's HSE06 conduction edge, lined up on the electrostatic potential at the slab's middle atoms, less the slab's r²SCAN+rVV10 Fermi level. The range is the span of those atoms' line-ups. That span is between single sites of a thin, relaxed slab, and isn't the mean's error. In 173 test designs the innermost atoms alone moved the mean by at most about 0.25 eV.", "bulk_HSE06_and_r2SCAN_edges_seconds_on_16_CPUs": 48, "crystals": ["Al₂O₃ is indexed in C2/m, with a = 11.780 Å, b = 2.905 Å, c = 5.611 Å, β = 104.1°, as DFT relaxed it. It started from the Crystallography Open Database's entry 1200005, which PET-MAD relaxed first."], "structure_relaxed_by_PET_MAD": {"cell_angstrom": [[5.81, 5.611, 0.0], [-5.81, 5.611, 0.0], [0.0, 0.0, 29.618]], "elements": ["O", "O", "O", "O", "O", "O", "O", "O", "Al", "Al", "Al", "Al", "Al", "Al", "Al", "Al", "O", "O", "O", "O", "O", "O", "O", "O", "Al", "Al", "Al", "Al", "Al", "Al", "Al", "Al", "O", "O", "O", "O", "O", "O", "O", "O", "O", "O", "O", "O", "O", "O", "O", "O", "Al", "Al", "Al", "Al", "Al", "Al", "Al", "Al", "O", "O", "O", "O", "O", "O", "O", "O", "Al", "Al", "Al", "Al", "Al", "Al", "Al", "Al", "O", "O", "O", "O", "O", "O", "O", "O", "Mo", "Mo", "Mo", "Mo", "Mo", "Mo", "Mo", "Mo", "Mo", "Mo", "Mo", "Mo", "Mo", "Mo", "Mo", "Mo", "Mo", "Mo", "Mo", "Mo", "Mo", "Mo", "Mo", "Mo", "Mo", "Mo", "Mo", "Mo", "Mo", "Mo", "Mo", "Mo", "Mo", "Mo", "Mo", "Mo"], "positions_angstrom": [[-2.905, 8.298, 5.5], [0.0, 2.686, 5.5], [-0.0, 8.298, 5.5], [2.905, 8.298, 5.5], [-2.905, 5.85, 5.529], [0.0, 0.238, 5.529], [-0.0, 5.85, 5.529], [2.905, 5.85, 5.529], [-1.452, 7.078, 5.748], [1.452, 1.467, 5.748], [1.452, 7.078, 5.748], [-1.452, 1.467, 5.748], [2.905, 4.261, 6.349], [-0.0, 4.261, 6.349], [-0.0, 9.872, 6.349], [-2.905, 4.261, 6.349], [4.357, 4.24, 7.364], [1.452, 4.24, 7.364], [-4.357, 4.24, 7.364], [-1.453, 4.24, 7.364], [-1.453, 7.108, 7.562], [1.452, 1.496, 7.562], [1.452, 7.108, 7.562], [-1.453, 1.496, 7.562], [-2.905, 7.07, 8.522], [-0.0, 1.459, 8.522], [-0.0, 7.07, 8.522], [2.905, 7.07, 8.522], [4.357, 4.338, 9.262], [1.452, 4.338, 9.262], [-4.357, 4.338, 9.262], [-1.452, 4.338, 9.262], [2.905, 5.516, 9.298], [0.0, 5.516, 9.298], [0.0, 11.127, 9.298], [-2.905, 5.516, 9.298], [2.905, 2.982, 9.436], [-0.0, 2.982, 9.436], [-0.0, 8.594, 9.436], [-2.905, 2.982, 9.436], [-1.445, 9.779, 11.214], [1.452, 4.161, 11.21], [1.454, 9.776, 11.216], [-1.457, 4.16, 11.217], [-1.451, 7.258, 11.345], [1.444, 1.639, 11.34], [1.462, 7.26, 11.342], [-1.451, 1.645, 11.345], [2.901, 2.816, 11.341], [-0.004, 2.82, 11.356], [0.008, 8.431, 11.351], [-2.9, 2.822, 11.363], [-1.454, 5.695, 12.124], [-4.362, 5.694, 12.13], [1.463, 5.696, 12.115], [4.367, 5.698, 12.128], [-2.91, 5.641, 13.118], [0.001, 0.054, 13.143], [0.008, 5.653, 13.096], [2.912, 5.678, 13.116], [2.895, 2.926, 13.22], [-0.013, 2.91, 13.275], [0.022, 8.54, 13.255], [-2.898, 2.912, 13.305], [-1.46, 8.489, 14.186], [1.463, 2.906, 14.221], [1.448, 8.493, 14.272], [-1.443, 2.894, 14.287], [-2.904, 5.701, 14.986], [0.005, 0.069, 15.017], [-0.002, 5.695, 14.959], [2.921, 5.68, 14.977], [-1.408, 6.925, 14.986], [-4.276, 6.971, 15.086], [1.472, 6.916, 15.108], [4.396, 6.922, 15.127], [4.278, 4.395, 15.102], [1.414, 4.456, 15.08], [-4.393, 4.443, 15.149], [-1.463, 4.46, 15.155], [6.192, 9.079, 17.62], [4.781, 6.587, 17.521], [9.499, 9.716, 17.492], [4.196, 10.919, 17.522], [2.892, 8.426, 17.669], [7.397, 11.545, 17.502], [7.952, 7.159, 17.496], [1.036, 10.302, 17.505], [5.409, 13.391, 17.614], [7.745, 9.363, 19.657], [6.45, 6.856, 19.663], [5.158, 4.396, 19.659], [5.804, 11.239, 19.696], [4.516, 8.745, 19.68], [3.208, 6.22, 19.675], [3.864, 13.115, 19.66], [2.586, 10.642, 19.675], [1.278, 8.121, 19.674], [6.124, 9.058, 21.895], [4.833, 6.564, 21.895], [9.351, 9.681, 21.895], [4.187, 10.928, 21.895], [2.896, 8.434, 21.895], [7.415, 11.552, 21.895], [8.06, 7.187, 21.895], [0.96, 10.305, 21.895], [5.478, 13.422, 21.895], [7.738, 9.37, 24.118], [6.446, 6.876, 24.118], [5.156, 4.382, 24.118], [5.801, 11.24, 24.118], [4.51, 8.746, 24.118], [3.219, 6.252, 24.118], [3.864, 13.11, 24.118], [2.573, 10.617, 24.118], [1.282, 8.123, 24.118]]}, "structure_relaxed_by_DFT": {"cell_angstrom": [[5.81, 5.611, 0.0], [-5.81, 5.611, 0.0], [0.0, 0.0, 29.618]], "elements": ["O", "O", "O", "O", "O", "O", "O", "O", "Al", "Al", "Al", "Al", "Al", "Al", "Al", "Al", "O", "O", "O", "O", "O", "O", "O", "O", "Al", "Al", "Al", "Al", "Al", "Al", "Al", "Al", "O", "O", "O", "O", "O", "O", "O", "O", "O", "O", "O", "O", "O", "O", "O", "O", "Al", "Al", "Al", "Al", "Al", "Al", "Al", "Al", "O", "O", "O", "O", "O", "O", "O", "O", "Al", "Al", "Al", "Al", "Al", "Al", "Al", "Al", "O", "O", "O", "O", "O", "O", "O", "O", "Mo", "Mo", "Mo", "Mo", "Mo", "Mo", "Mo", "Mo", "Mo", "Mo", "Mo", "Mo", "Mo", "Mo", "Mo", "Mo", "Mo", "Mo", "Mo", "Mo", "Mo", "Mo", "Mo", "Mo", "Mo", "Mo", "Mo", "Mo", "Mo", "Mo", "Mo", "Mo", "Mo", "Mo", "Mo", "Mo"], "positions_angstrom": [[-2.905, 8.298, 5.5], [0.0, 2.686, 5.5], [0.0, 8.298, 5.5], [2.905, 8.298, 5.5], [-2.905, 5.85, 5.529], [0.0, 0.238, 5.529], [0.0, 5.85, 5.529], [2.905, 5.85, 5.529], [-1.452, 7.078, 5.748], [1.452, 1.467, 5.748], [1.452, 7.078, 5.748], [-1.452, 1.467, 5.748], [2.905, 4.261, 6.349], [-0.0, 4.261, 6.349], [-0.0, 9.872, 6.349], [-2.905, 4.261, 6.349], [4.357, 4.24, 7.364], [1.452, 4.24, 7.364], [-4.357, 4.24, 7.364], [-1.453, 4.24, 7.364], [-1.453, 7.108, 7.562], [1.452, 1.496, 7.562], [1.452, 7.108, 7.562], [-1.453, 1.496, 7.562], [-2.905, 7.07, 8.522], [-0.0, 1.459, 8.522], [-0.0, 7.07, 8.522], [2.905, 7.07, 8.522], [4.357, 4.338, 9.262], [1.452, 4.338, 9.262], [-4.357, 4.338, 9.262], [-1.452, 4.338, 9.262], [2.905, 5.516, 9.298], [0.0, 5.516, 9.298], [0.0, 11.127, 9.298], [-2.905, 5.516, 9.298], [2.905, 2.982, 9.436], [0.0, 2.982, 9.436], [0.0, 8.594, 9.436], [-2.905, 2.982, 9.436], [-1.446, 9.782, 11.198], [1.452, 4.162, 11.191], [1.455, 9.78, 11.201], [-1.457, 4.162, 11.198], [-1.451, 7.252, 11.315], [1.444, 1.631, 11.32], [1.461, 7.253, 11.312], [-1.453, 1.637, 11.318], [2.901, 2.811, 11.35], [-0.006, 2.812, 11.366], [0.008, 8.428, 11.36], [-2.901, 2.817, 11.377], [-1.458, 5.698, 12.119], [-4.362, 5.694, 12.139], [1.462, 5.697, 12.109], [4.365, 5.699, 12.132], [-2.905, 5.646, 13.112], [-0.001, 0.058, 13.136], [0.006, 5.658, 13.076], [2.907, 5.682, 13.104], [2.897, 2.928, 13.197], [-0.019, 2.913, 13.242], [0.026, 8.54, 13.225], [-2.898, 2.912, 13.271], [-1.455, 8.504, 14.168], [1.458, 2.909, 14.195], [1.45, 8.495, 14.25], [-1.446, 2.905, 14.263], [-2.902, 5.724, 14.974], [0.006, 0.078, 15.005], [-0.003, 5.701, 14.925], [2.916, 5.673, 14.96], [-1.385, 6.952, 14.976], [-4.291, 6.978, 15.053], [1.478, 6.923, 15.107], [4.38, 6.948, 15.124], [4.284, 4.407, 15.073], [1.392, 4.449, 15.06], [-4.379, 4.43, 15.141], [-1.467, 4.466, 15.154], [6.199, 9.089, 17.608], [4.847, 6.571, 17.523], [9.44, 9.737, 17.506], [4.162, 10.889, 17.54], [2.885, 8.423, 17.667], [7.418, 11.565, 17.529], [8.005, 7.125, 17.506], [0.962, 10.308, 17.508], [5.393, 13.372, 17.59], [7.74, 9.375, 19.653], [6.455, 6.865, 19.67], [5.148, 4.388, 19.665], [5.801, 11.234, 19.698], [4.513, 8.746, 19.683], [3.213, 6.241, 19.688], [3.866, 13.1, 19.651], [2.572, 10.618, 19.688], [1.276, 8.111, 19.673], [6.125, 9.054, 21.884], [4.834, 6.561, 21.884], [9.352, 9.678, 21.884], [4.188, 10.925, 21.884], [2.897, 8.431, 21.884], [7.416, 11.548, 21.884], [8.062, 7.184, 21.884], [0.961, 10.302, 21.884], [5.48, 13.419, 21.884], [7.739, 9.366, 24.106], [6.448, 6.872, 24.106], [5.157, 4.378, 24.106], [5.802, 11.237, 24.106], [4.511, 8.743, 24.106], [3.22, 6.249, 24.106], [3.866, 13.107, 24.106], [2.575, 10.613, 24.106], [1.284, 8.119, 24.106]]}, "run_times": ["search of a film's placings with PET-MAD (116 atoms): 81 s on 16 vCPUs (AMD EPYC).", "r²SCAN+rVV10 relaxation of a slab, 5 runs (36 to 116 atoms): 31 to 224 s each on 16 vCPUs (AMD EPYC, Intel Xeon).", "r²SCAN+rVV10 levels of a slab (116 atoms): 77 s on 16 vCPUs (Intel Xeon)."]}